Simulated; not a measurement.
{"formula": "Ti2Rh2SbAs", "space_group": "Pm", "property": "point defect", "of": {"defect": "N on As's site", "site": ["As", "1a", 0.2455, 0, 0.2447]}, "method": {"name": "HSE06 supercell at one k-point, with the atoms held where r²SCAN left them after a search in PBEsol, and corrected for its size", "program": "VASP 6.6.1, with our DFT code for the band gap and the permittivities, and pydefect 0.10.1 for the correction"}, "notes": ["An electron that might trap itself beside it wasn't sought. Only the nearest neighbours are listed, so longer bonds may be left out."], "caution": "Some of these results are doubtful; see the notes after them.", "structure": {"cell": {"a": 10.365, "b": 4.228, "c": 10.377, "beta": 109.5}, "sites": [["Ti", "1a", 0, 0, 0], ["Ti", "1a", 0.242, 0, 0.7521], ["Ti", "1a", 0.4932, 0, 0.4865], ["Ti", "1a", 0.7484, 0, 0.2462], ["Ti", "1b", 0.1203, 0.5, 0.363], ["Ti", "1b", 0.3678, 0.5, 0.1224], ["Ti", "1b", 0.6268, 0.5, 0.8768], ["Ti", "1b", 0.8684, 0.5, 0.6208], ["Rh", "1a", 0.2417, 0, 0.9986], ["Rh", "1a", 0.4967, 0, 0.7472], ["Rh", "1a", 0.7386, 0, 0.4892], ["Rh", "1a", 0.9984, 0, 0.2416], ["Rh", "1b", 0.1186, 0.5, 0.6287], ["Rh", "1b", 0.3684, 0.5, 0.3623], ["Rh", "1b", 0.6286, 0.5, 0.1279], ["Rh", "1b", 0.8779, 0.5, 0.8781], ["Sb", "1a", 0.4963, 0, 0.9988], ["Sb", "1a", 0.7474, 0, 0.7461], ["Sb", "1a", 0.9955, 0, 0.4949], ["Sb", "1b", 0.3691, 0.5, 0.6189], ["As", "1a", 0.2455, 0, 0.2447], ["As", "1b", 0.1212, 0.5, 0.8745], ["As", "1b", 0.6196, 0.5, 0.3692], ["As", "1b", 0.8733, 0.5, 0.1222]], "relaxed_in": "r²SCAN", "starting_structure": "a calculated one from the Open Quantum Materials Database"}, "values": {"host_band_gap_eV": 1.5, "stable_charges": [0, -1, -2, -3, -4], "transition_levels": [{"charges": "0/-1", "above_valence_band_eV": 0.0, "below_conduction_band_eV": 1.49}, {"charges": "-1/-2", "above_valence_band_eV": 0.82, "below_conduction_band_eV": 0.67}, {"charges": "-2/-3", "above_valence_band_eV": 0.86, "below_conduction_band_eV": 0.64}, {"charges": "-3/-4", "above_valence_band_eV": 1.19, "below_conduction_band_eV": 0.3}]}, "ground_state": {"method": "r²SCAN", "program": "our DFT code", "energy_above_hull_meV_per_atom": 18, "magnetic_order": "none"}, "notes_on_the_results": {"notes": ["Charges from +2 to −4 were calculated, in a supercell of 72 atoms whose images lie 10.4 Å apart. There, at one mean-value k-point, away from Γ, VASP relaxed 32 defect structures with PBEsol, and then, with r²SCAN, the best at each charge that the defect held. A relaxation stops, often at its first step in the second functional, once it is predicted to gain under 4 meV more in the first or 8 meV in the second, and that gain is counted. One that runs out of steps may have up to 50 meV left. The size correction (after Kumagai and Oba) uses a static permittivity of 25 to 26 by axis. Of three sites it is on the one that is lowest at a charge of 0, by 0.11 and 0.12 eV in PBEsol. Its other charges were started only there, and on another site its levels may differ. Of the four sites that As has, only three were calculated.", "VASP then ran HSE06 on seven of the defect's structures and on the perfect cell, with the atoms held. Those are the states that were stable in r²SCAN or might become so, and the hybrid hasn't tested any other charge. The valence-band top is the perfect cell's highest level, moved by r²SCAN's step from its k-point to the true top, and the gap of 1.5 eV is HSE06's by our DFT code. These values leave out spin–orbit coupling, which narrows the ground state's gap by 0.04 eV.", "As the Fermi level rises through the gap, the defect's charge goes from 0 to −1, then −2, then −3, then −4. (0/−1) lies 0.00 eV above the valence-band top and 1.49 eV below the conduction-band bottom. (−1/−2) lies 0.82 eV above the valence-band top and 0.67 eV below the conduction-band bottom. (−2/−3) lies 0.86 eV above the valence-band top and 0.64 eV below the conduction-band bottom. (−3/−4) lies 1.19 eV above the valence-band top and 0.30 eV below the conduction-band bottom. No positive state was found to be stable in the gap (though the crossing (+1/0) lies only 0.14 eV inside the valence band).", "Counting from the valence-band top, the study from r²SCAN's energies, in the same gap, has (0/−1) at 0.31 eV; (−1/−2) at 0.80 eV; (−2/−3) at 0.93 eV; (−3/−4) at 1.15 eV.", "At a charge of 0, it has 4 Rh at 2.43 to 2.51 Å and 6 Ti at 2.85 to 2.91 Å, where As had 4 Rh at 2.55 Å and 6 Ti at 2.93 to 2.96 Å. At a charge of −1, with one unpaired electron and 72% of the atoms' spin on four Ti, it has 3 Ti at 1.91 to 2.61 Å and 2 Rh at 2.29 to 2.44 Å, where As had 4 Rh at 2.55 Å and 6 Ti at 2.93 to 2.96 Å (of which 3 Ti are now 3.70 to 4.03 Å away and 2 Rh are now 2.85 to 3.82 Å away), and lies 1.2 Å off the site. At a charge of −2, it has 3 Ti at 1.87 to 2.52 Å and 2 Rh at 2.21 to 2.51 Å, where As had 4 Rh at 2.55 Å and 6 Ti at 2.93 to 2.96 Å (of which 3 Ti are now 3.66 to 4.17 Å away and 2 Rh are now 3.01 to 3.86 Å away), and lies 1.3 Å off the site, and one Ti atom has moved 0.8 Å towards the defect's site. At a charge of −3, with one unpaired electron and 66% of the atoms' spin on four Ti, it has 3 Ti at 1.88 to 2.50 Å and 2 Rh at 2.22 to 2.48 Å, where As had 4 Rh at 2.55 Å and 6 Ti at 2.93 to 2.96 Å (of which 3 Ti are now 3.67 to 4.11 Å away and 2 Rh are now 3.08 to 3.90 Å away), and lies 1.3 Å off the site, and one Ti atom has moved 0.8 Å towards the defect's site. At a charge of −4, it has 3 Ti at 1.95 to 2.26 Å and 2 Rh at 2.33 Å, where As had 4 Rh at 2.55 Å and 6 Ti at 2.93 to 2.96 Å (of which 3 Ti are now 3.74 to 4.06 Å away and 2 Rh are now 3.13 to 3.96 Å away), and lies 1.4 Å off the site, and one Ti atom has moved 0.7 Å towards the defect's site.", "In r²SCAN another spin lay about as low at a charge of −2. The hybrid wasn't run with that spin, so such a charge may be more stable than it seems here.", "The charge −2 is stable by only 0.02 eV, which is within this method's error, so it may not be stable at all.", "The remaining notes are on the crystal's structure and ground state.", "Without spin–orbit coupling, a narrow gap in r²SCAN of a compound of Sb, Te, Hg or Tl can be too wide as well as too narrow."], "on_the_method": {"known_error": "This sort of defect wasn't checked systematically, but donors' levels deeper than 0.1 eV were 0.3 eV from measured ones on average, and anion vacancies' 0.5 eV."}}, "run_times": {"this_property": ["Our DFT code, r²SCAN single point (24 atoms, 24 k-points): 48 s on 4 vCPUs (Intel Xeon).", "Our DFT code, HSE06 single point with band energies (24 atoms, 48 k-points, bands at 3 k-points): 10 min on 32 vCPUs (Intel Xeon).", "Our DFT code, r²SCAN single point with band energies (24 atoms, 48 k-points, bands at 4 k-points): 10 s on 16 vCPUs (AMD EPYC).", "Our DFT code, r²SCAN DFPT Γ-point phonons, permittivity and Born charges with their ground state (24 atoms, 60 k-points, further k-points of its own for the field's response): 14 min on 16 vCPUs (Intel Xeon).", "pydefect, finite-size charge corrections, 39 runs: 2 to 3 s each on 4 vCPUs, summing to 84 s.", "Its runs, timed or not, include those on the perfect crystal, and the semilocal search for the defect's structures."]}}